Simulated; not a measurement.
{"formula": "Nb3Cr2Ru", "space_group": "P4/mmm", "property": "magnetic moments under pressure", "method": {"name": "r²SCAN, from cells of slightly less and more volume with the shape and atoms relaxed, at 0 K", "program": "dft", "known_error": "In our tests of r²SCAN on three strongly magnetic metals, the net moment's fall with pressure was within 12% of the measured one in two of them, but three times too small in YFe₂, and in 29 crystals whose d ln m/d ln V was 1 or more, another meta-GGA found no magnetic order in half, and typically differed by a factor of two in the rest."}, "notes": ["The remaining notes are on the crystal's structure and ground state.", "r²SCAN puts the magnetic metals Cr, Fe and Co too low in energy beside many of their compounds, so one that has been made can seem unstable, most of all where that element is among its competing phases.", "r²SCAN can give a metal moments that are too large, or that the real one lacks, and can choose the wrong order."], "values": {"log_moment_slope_with_log_volume": 6.17, "hydrostatic_bulk_modulus_GPa": 212}, "structure": {"cell": {"a": 3.111, "c": 9.38}, "sites": [["Nb", "1a", 0, 0, 0], ["Nb", "2g", 0, 0, 0.3262], ["Cr", "2h", 0.5, 0.5, 0.1667], ["Ru", "1d", 0.5, 0.5, 0.5]], "relaxed_in": "r²SCAN", "starting_structure": "a guess, made by putting other elements into a known structure and scaling its cell"}, "ground_state": {"method": "r²SCAN", "program": "dft", "energy_above_hull_meV_per_atom": 111, "magnetic_order": "ferromagnetic"}, "notes_on_the_results": {"notes": ["With 2% less and more volume (steps of 0.02 in ln V), and the shape and atoms relaxed, in the same magnetic order, the pressure changes by +4.45 and −4.02 GPa, which is a bulk modulus of 212 GPa. Each 1% of volume changes a by 0.34% and c by 0.33%.", "The integral of the spin density's size, which is 0.44 μB per atom, changes by −11.42% when squeezed and by +13.25% when stretched, so d ln m/d ln V is 6.17. The net moment changes by −0.046 and +0.057 μB per formula unit."]}, "run_times": {"this_property": ["r²SCAN relaxation in a fixed cell, 5 runs (6 atoms, 968 k-points, spin-polarised): from 12 s (1 step) to 35 s (2 steps) on 16 vCPUs (Intel Xeon), summing to 1.8 min."]}}